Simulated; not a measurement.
{"formula": "CuAuAl", "space_group": "I4mm", "property": "optical response and colour of a metal", "method": {"name": "r²SCAN", "program": "dft", "known_error": "In our tests on 21 metals, its reflectance near 633 nm missed the measured one by 4 percentage points in the median, but by 19 to 28 in copper, TiN and AuAl₂, and in an earlier test by 38 in VN."}, "notes": ["The spectrum is that of independent particles, without local fields or spin–orbit coupling. The free electrons' damping isn't calculated, but taken as 0.1 eV. The transitions between bands are smeared by 0.1 eV, and their lifetimes, which would smooth peaks and dips, are left out.", "A reflectance is a flat surface's at normal incidence, and the colour is that of its mirror reflection in daylight. They and ε are means over polarisations. The film is free-standing and has that mean ε, and the sunlight is AM1.5G. The sphere is far smaller than the wavelength, and a value for a range is a mean over photon energy.", "r²SCAN puts the filled d bands of Cu and Au too high, so any transitions from them begin too low, in a true metal by some tenths of an eV.", "The lowest plasmon is taken as the first energy at which ε₁ rises through zero with an ε₂ under 2, or under 5 if that zero is sharp. The strongest peak of energy loss can lie far higher. Over 8 eV ε₁ often grazes zero, so the plasmon can be many eV wide, and another zero could have counted. Its energy hasn't been tested against measurement."], "structure": {"cell": {"a": 3.218, "c": 8.321}, "sites": [["Cu", "2a", 0, 0, 0], ["Au", "2a", 0, 0, 0.3228], ["Al", "2a", 0, 0, 0.6512]], "relaxed_in": "r²SCAN", "starting_structure": "a calculated one from the Alexandria database"}, "values": {"unscreened_plasma_energy_of_free_electrons_eV": 7.66, "least_unscreened_plasma_energy_over_polarisations_eV": 6.47, "polarisation_of_plasmon_and_onset": "across c", "lowest_plasmon_eV": 15.19, "interband_onset_eV": null, "reflectance_percent": {"450 nm": 54, "550 nm": 59, "633 nm": 69, "650 nm": 69}, "permittivity_at_633_nm": {"ε1": -12, "ε2": 18}, "interband_ε2": {"0.5 eV": 10, "0.75 eV": 16, "1 eV": 15, "1.25 eV": 19, "1.5 eV": 18, "2 eV": 16, "3 eV": 14, "5 eV": 5.1}, "plasmonic_quality_−ε1/ε2_at_633_nm": 0.67, "colour_CIELAB": {"L*": 82, "a*": 7, "b*": 6, "C*": 10}, "sunlight_absorbed_by_an_opaque_piece_percent": 32, "daylight_through_a_10_nm_film_percent": 31, "width_of_hyperbolic_range_eV": 0.0, "absorption_of_a_small_sphere_in_water_um2_per_um3": {"400 to 700 nm": 17, "700 to 1350 nm": 4.7}, "mean_interband_ε2_from_800_to_2500_nm": 16}, "ground_state": {"method": "r²SCAN", "program": "dft", "energy_above_hull_meV_per_atom": 13, "magnetic_order": "none"}, "notes_on_the_results": {"notes": ["The free electrons' plasma energy is 7.66 eV (8.2 across c and 6.5 along c). The plasmon is given for light polarised across c, where the crystal conducts best. With the transitions between bands, the lowest plasmon lies at 15.19 eV, where that polarisation's ε₁ rises through zero and ε₂, with the free electrons' part, is 1.4.", "Up to 8 eV, the mean ε₂ of the transitions between bands has local peaks of 22 at 1.8 eV and 15 at 2.8 eV. For light polarised across c, the ε₂ of the transitions between bands is already over 1 at 0.3 eV, the lowest energy that is looked at, so no onset is given. A clear window, in which it stays under 1 just above the plasmon, is looked for only where the plasmon lies under 5 eV.", "At 633 nm, depending on the polarisation, it reflects 72% across c and 63% along c, a contrast of 9 points.", "The absorption of a small sphere of it in water has no strong, clear peak between 0.5 and 5 eV, but rises to 102 μm² per μm³ by 5 eV. The sphere's plasmon needs ε₁ near −3.5 and a small ε₂.", "From 2.30 eV to 3.07 eV, ε₁ is negative for one polarisation and positive for another, and that is the widest of several such stretches. But to count as hyperbolic it has to be larger in size than ε₂ in both, and no such range is 0.05 eV wide. Within that stretch it comes nearest at 2.46 eV, where ε is −5.6 + 12i across c and 6.0 + 12i along c."]}, "run_times": {"this_property": ["r²SCAN single point with independent-particle optics (3 atoms, 1,600 k-points, 800-point k-mesh for the optics, 36 bands, k·p interpolation between the k-points): 25 s on 4 vCPUs (AMD EPYC)."]}}